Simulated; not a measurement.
{"formula": "Y4RuCu3", "space_group": "P4/mmm", "property": "relaxed structure and formation energy", "method": {"name": "r²SCAN", "program": "dft", "known_error": "On alloys and other crystals with few anions or none in our tests, it missed measured formation enthalpies by 0.05 eV per atom and volumes by 1.5% on average. Its competing phases and elements may have used any of our builds. Put on one zero, their energies agreed within 0.13 meV per atom in nine of ten, but about one magnetic run in fifty ended in another state."}, "notes": ["A learned potential took the relaxation's first steps, and DFT finished it. No distortion of lower symmetry was looked for, except any that an order of spins or orbitals brings, so the crystal may be unstable against one.", "The hull is built from a list of measured and predicted phases of these elements, in the same method. Most of those were relaxed by a learned potential and then loosely by DFT, which in a few left the potential's cell as it was.", "In our tests the cohesive energies of 22 transition metals missed by 0.4 eV per atom on average, and a compound carries its elements' errors in proportion.", "The states at the Fermi level are averaged over about 0.1 eV.", "A label such as Y1 counts that element's sites, in the structure's order.", "The formation energy is relative to hcp Y (ferromagnetic in r²SCAN, unlike the real metal; the moments lower that metal by about 40 meV per Y atom), hcp Ru and fcc Cu.", "Our list of phases has no other structure of this formula, so none was compared."], "values": {"formation_energy_eV_per_atom": -0.266, "energy_above_hull_meV_per_atom": 13, "cohesive_energy_eV_per_atom": 4.57, "band_gap_eV": 0.0, "states_at_fermi_level_per_eV_per_atom": 0.62, "unenhanced_sommerfeld_coefficient_mJ_per_K2_per_mol_of_atoms": 1.45, "density_g_per_cm3": 6.56, "volume_Å3_per_atom": 20.49, "magnetic_order": "none", "dimensions_of_bonding": 3, "is_polar": false, "nearest_neighbours_Å": {"Y–Ru": 2.94, "Y–Cu": 2.98}, "neighbours": {"Y1": "4 Ru at 2.94 Å, 4 Cu at 3.03 Å and 6 Y (1 at 3.31, 4 at 3.44 and 1 at 3.53 Å)", "Y2": "8 Cu (4 at 2.98 and 4 at 2.99 Å) and 6 Y (4 at 3.44, 1 at 3.49 and 1 at 3.53 Å)", "Ru": "8 Y at 2.94 Å, 4 Ru at 3.44 Å and 2 Cu at 3.46 Å", "Cu1": "8 Y at 2.99 Å and 6 Cu (4 at 3.44 and 2 at 3.47 Å)", "Cu2": "8 Y (4 at 2.98 and 4 at 3.03 Å), 5 Cu (4 at 3.44 and 1 at 3.47 Å) and 1 Ru at 3.46 Å"}, "lowest_mixture_of_other_formulas": [{"formula": "YCu", "space_group": "Pnma", "share_of_atoms": 0.5, "formation_energy_eV_per_atom": -0.242, "structure_is_from": "the Materials Project"}, {"formula": "Y2RuCu", "space_group": "P4/mmm", "share_of_atoms": 0.5, "formation_energy_eV_per_atom": -0.316, "structure_is_from": "OQMD"}], "energy_above_that_mixture_meV_per_atom": 13}, "structure": {"cell": {"a": 3.439, "c": 13.861}, "sites": [["Y", "2g", 0, 0, 0.1194], ["Y", "2g", 0, 0, 0.3739], ["Ru", "1c", 0.5, 0.5, 0], ["Cu", "1d", 0.5, 0.5, 0.5], ["Cu", "2h", 0.5, 0.5, 0.2495]], "relaxed_in": "r²SCAN", "before_relaxation": {"source": "a calculated one from the Alexandria database", "space_group": "P4/mmm", "cell": {"a": 3.449, "c": 14.021}, "sites": [["Y", "2g", 0, 0, 0.1194], ["Y", "2g", 0, 0, 0.3728], ["Ru", "1c", 0.5, 0.5, 0], ["Cu", "1d", 0.5, 0.5, 0.5], ["Cu", "2h", 0.5, 0.5, 0.2499]]}}, "notes_on_the_results": {"notes": ["No lower state came from starting with parallel or opposed spins."]}, "run_times": {"relaxation_and_ground_state": ["The learned potential PET-MAD, first guess at the structure, which DFT may not use (8 atoms): 11 s on 4 vCPUs (AMD EPYC).", "r²SCAN single point, 12 runs: from 5 s (8 atoms, 200 k-points, light settings) to 21 s (8 atoms, 196 k-points, spin-polarised, light settings) on 4 vCPUs, summing to 2.7 min.", "r²SCAN single point (16 atoms, 128 k-points, spin-polarised, light settings): 36 s on 16 vCPUs (Intel Xeon).", "r²SCAN relaxation (8 atoms, 256 k-points, 4 steps): 19 s on 4 vCPUs (Intel Xeon).", "r²SCAN single point with band energies (8 atoms, 256 k-points, bands at 162 k-points): 9 s on 16 vCPUs (Intel Xeon).", "Together these used 25 vCPU-minutes."]}}